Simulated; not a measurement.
{"formula": "Ti4NiZn", "space_group": "P4/mmm", "property": "electron–phonon coupling and superconductivity", "method": {"name": "Harmonic phonons and their coupling to the electrons by linear response in r²SCAN, without spin–orbit coupling, and then the isotropic Eliashberg equations, with an assumed μ* of 0.13, the conventional value (arXiv:cond-mat/9604124), which we take at the phonons' root mean square energy", "program": "dft", "known_error": "In our tests on 39 superconductors it gave 0.3 to 5.5 times the measured transition temperature, and typically 1.3 times, on 20 its λ was typically 1.5 times the value inferred from experiment, and a few metals that hardly superconduct, or don't, got transitions of up to 12 K."}, "notes": ["The mesh of phonons stands for a supercell 12 Å wide. The electrons' smearing of 0.4 eV, with which the phonons were calculated, can hide a weak charge-density wave. For the sums over the Fermi surface, the phonons and their coupling were interpolated onto a much denser mesh.", "Our own script gets the gap at 0 K, which is Δ and not 2Δ, from the isotropic transition by Mitrović's fit, the coherence length from that gap, and the penetration depth from λ and the plasma energy, as means over directions for a crystal without defects."], "caution": "Some of these results are doubtful; see the notes after them.", "values": {"electron_phonon_coupling_lambda": 0.44, "lambda_by_the_element_that_moves": {"Ti": 0.23, "Ni": 0.13, "Zn": 0.08}, "three_lowest_branches_share_of_lambda_percent": 40, "most_strongly_coupled_share_of_the_zone_that_gives_half_of_lambda_percent": 43, "superconducting_temperature_K": 0.58, "superconducting_temperature_at_other_mu_star_K": {"0.10": 1.2, "0.16": 0.24}, "superconducting_temperature_anisotropic_K": 0.66, "superconducting_temperature_by_mcmillans_formula_K": 0.68, "superconducting_temperature_by_allen_and_dynes_formula_K": 0.69, "superconducting_gap_meV": 0.088, "london_penetration_depth_nm": 71, "coherence_length_nm": 510, "sommerfeld_coefficient_with_phonon_enhancement_mJ_per_K2_per_mol_of_formula_units": 14, "states_of_both_spins_at_fermi_level_per_eV_per_atom": 0.68, "plasma_energy_eV": 3.3, "root_mean_square_fermi_speed_1e6_m_per_s": 0.31, "coupling_weighted_logarithmic_mean_phonon_energy_meV": 16, "coupling_weighted_root_mean_square_phonon_energy_meV": 20, "lambda_times_mean_square_phonon_energy_meV2": 190, "phonon_energy_below_which_half_of_lambda_lies_meV": 15, "highest_phonon_energy_meV": 40}, "structure": {"cell": {"a": 2.981, "c": 10.3}, "sites": [["Ti", "2g", 0, 0, 0.3284], ["Ti", "2h", 0.5, 0.5, 0.1495], ["Ni", "1a", 0, 0, 0], ["Zn", "1d", 0.5, 0.5, 0.5]], "relaxed_in": "r²SCAN", "starting_structure": "a calculated one from the Open Quantum Materials Database"}, "ground_state": {"method": "r²SCAN", "program": "dft", "energy_above_hull_meV_per_atom": 0, "magnetic_order": "none"}, "notes_on_the_results": {"notes": ["The anisotropic transition temperature is from equations that let the gap vary over the Fermi surface, and follow the density of states away from the Fermi level. At a quarter of that temperature, the middle 90% of the states at the Fermi level have gaps of 0.055 to 0.120 meV, a spread of 69% of their mean. With a transition under 1 K, that spread is unsure, and isn't among the values.", "With an eighth of the points on the mesh for the Fermi surface, λ comes out within 1%, and the transition within 0.1 K. The full mesh's density of states is within 3% of the converged one. The phonons' own mesh wasn't refined. At q = (0, 0, 0.5), q = (0.5, 0, 0.5) and q = (0.5, 0.5, 0.5) in the reciprocal axes of the cell that is given, where a distortion would double the primitive cell, the phonons are merely interpolated, so an instability there could be missed."]}, "run_times": {"this_property": ["r²SCAN single point, 2 runs (6 atoms): 7 s (128 k-points) and 13 s (972 k-points) on 4 vCPUs (Intel Xeon).", "r²SCAN relaxation (6 atoms, 400 k-points, 2 steps): 17 s on 4 vCPUs (Intel Xeon).", "r²SCAN DFPT electron–phonon coupling with its ground state, Boltzmann resistivity and Eliashberg equations (6 atoms, 432 k-points, 16-point q-mesh, 8,192-point fine k- and q-mesh): 26 min on 60 vCPUs (Intel Xeon).", "Together these used 26 vCPU-hours."]}}